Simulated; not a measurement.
{"formula": "Sn2OF2", "space_group": "P2_1/m", "property": "electric field gradients and quadrupole couplings", "method": {"name": "r²SCAN+rVV10", "program": "dft", "known_error": "In our tests on 74 crystals, 83 quadrupole couplings of various elements lay typically 10% from the measured ones, and within 25% four times in five, though small ones can be far off."}, "notes": ["The gradients are for atoms at rest. Vzz is the tensor's principal value of largest size. A coupling is the size of eQVzz/h, for the isotope's tabulated quadrupole moment Q (Stone, IAEA, INDC(NDS)-0833, 2021). A site's number counts its element's sites in the structure's order.", "Spin–orbit coupling is left out, which can move the gradients at and beside Sn. In our tests it moved some heavy elements' by next to nothing, and Bi's in Bi₂Se₃ by over half.", "The remaining notes are on the crystal's structure and ground state.", "The gap in r²SCAN+rVV10 is typically 20 to 30% too narrow, by our tests."], "caution": "The crystal's structure or ground state is in some doubt; see the notes after the results.", "values": {"sites": {"Sn1": {"Vzz_1e21_V_per_m2": -25.7, "asymmetry": 0.35}, "Sn2": {"Vzz_1e21_V_per_m2": -25.7, "asymmetry": 0.18}, "O": {"Vzz_1e21_V_per_m2": 1.47, "asymmetry": 0.02, "Vzz_axis": "towards a neighbouring Sn", "isotope": "17O", "quadrupole_coupling_size_MHz": 0.911, "highest_NQR_line_MHz": 0.273}, "F1": {"Vzz_1e21_V_per_m2": 8.3, "asymmetry": 0.16}, "F2": {"Vzz_1e21_V_per_m2": -6.05, "asymmetry": 0.5}}}, "structure": {"cell": {"a": 4.896, "b": 4.091, "c": 8.774, "beta": 96.66}, "sites": [["Sn", "2e", 0.1762, 0.25, 0.1731], ["Sn", "2e", 0.2509, 0.25, 0.5917], ["O", "2e", 0.9555, 0.25, 0.3955], ["F", "2e", 0.8081, 0.25, 0.0396], ["F", "2e", 1.0003, 0.25, 0.7775]], "relaxed_in": "r²SCAN+rVV10", "starting_structure": "a calculated one from the Alexandria database"}, "ground_state": {"method": "r²SCAN+rVV10", "program": "dft", "energy_above_hull_meV_per_atom": 65, "magnetic_order": "none"}, "notes_on_the_results": {"notes": ["By Löwdin's projections, O's p orbital along the axis of Vzz holds 1.64 electrons, and the two across it 1.68 each on average. These counts move charge from anions to cations, so they compare only between sites with like neighbours, and to about 0.03 electron. In our tests an imbalance of under 0.2 electron followed the gradient poorly.", "The remaining notes are on the crystal's structure and ground state.", "Another structure of this formula, a measured one (COD 2106752) in space group C2/m, lies 50 meV per atom below the crystal."]}, "run_times": {"this_property": ["r²SCAN+rVV10 single point with electric field gradients (10 atoms, 252 k-points): 8 s on 16 vCPUs (Intel Xeon).", "r²SCAN+rVV10 single point (10 atoms, 252 k-points): 13 s on 16 vCPUs (Intel Xeon).", "Together these used 5.6 vCPU-minutes."]}}